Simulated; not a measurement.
{"what": "Modifying a surface, as before an etch: OH replaced by Cl, on hydroxylated bixbyite Y₂O₃(111), with 3.1 bridging OH per nm²", "coverage": "2 exchanges in the cell, which is 1.0 per nm², or 2 for each (1×1) cell of the unreconstructed face", "series": "The coverage changes, through 1, 2, 4 and 6 in the cell.", "method": "Plane-wave PAW DFT in our DFT code, with a smooth cutoff centred on 570 eV, a Γ-centred 2×2 mesh, a dipole correction, and Gaussian smearing of 0.02 eV, extrapolated to zero. Slabs and gases were relaxed in r²SCAN+rVV10. RPBE, rev-vdW-DF2 and HSE06 are single points on the r²SCAN+rVV10 structures and lattice, and of those only rev-vdW-DF2 has dispersion. The cell keeps the untreated lattice, so a modified layer can be strained. Energies have no zero-point, thermal or spin–orbit terms, and none is a barrier. Each slab's energy had a search for lower electronic states, spin-polarised ones included (a lighter one in HSE06). Each gas is the lowest of a few shapes, in each functional's own lowest spin, which needn't be the measured ground state.", "starting_surface": "Y₄₈H₁₂O₇₈, over 194.0 Å². The slab was cut from the bulk crystal, with 3 trilayers, of which the lowest is held. Water was split on it, at places that were sought with the learned potential PET-MAD and ranked in r²SCAN+rVV10. Its back has the same ending, which is held too.", "search": "Basin hopping with short anneals, on the learned potentials PET-MAD-XS and PET-MAD-S (1.6), which have no spin, tried 6,624 structures, with the added atoms on the surface, in its bonds and beneath it. The lowest structures with other added elements were also tried here, first on a learned potential. The surface's own atoms could move, but none was added or lost beyond the exchange, which fixes only the net composition. A structure didn't count if a molecule had come off (but for a hydride that hydrogen bonds hold), if two like added atoms had bonded, if one lay among the held atoms, or if it stood over 6 Å above the starting top. DFT calculated 16 of them and relaxed 14, with PET-MAD-S choosing the optimiser's steps. The lowest in this cell needn't be the real surface's form, nor one that it can reach.", "known_errors": "This surface's values haven't been checked against measurements. On elemental metals, r²SCAN+rVV10 overbound 14 measured adatoms by a mean 12% of their bonds (0.41 eV), and RPBE erred by 5%. Against nine measured enthalpies of reactions among main-group gases, the bare electronic energies were off by a mean 2% (0.16 eV) in r²SCAN+rVV10, 8% in RPBE, 5% in rev-vdW-DF2 and 2% in HSE06. Against four of tungsten's fluorides, which also lack spin–orbit coupling, r²SCAN+rVV10 overbound by a mean 7% (0.9 eV). Removal energies haven't been checked against measurements, and aren't etch rates. They can jump by several eV between coverages, with how well the hole heals. Of about 1,600 whose remaining atoms another calculation also reached, a fifth were over 10% lower with the rest in its lowest known form. RPBE's removal energies can be far below the others'. In one test each on Si, TiN and HfO₂, relaxing the slabs in RPBE at its own volume raised them by 1, 5 and 19% (up to 0.65 eV), which closed under a fifth of that difference. A second search, twice as hard and from another seed, ended over 0.05 eV a cell above or below the first in 3 of 78 plain overlayers, and in 33 of 76 rebuilt layers. Those 33 differed by a median 3% of the mean reaction energy (0.04 eV), and four by over 10%. On the same structures and one k-point, VASP differed from our DFT code by a mean 0.7% in both 173 reaction energies (0.01 eV) and 100 removal energies (0.03 eV).", "lowest_structure_in_r²SCAN+rVV10": "The added atoms lie on the surface, and break none of its back bonds.", "reaction_energies_eV (negative is downhill)": [{"reaction": "OH(surface) + HCl(g) → Cl(surface) + H₂O(g)", "mean_from_the_starting_surface": {"r²SCAN+rVV10": -1.08, "RPBE": -0.91, "rev-vdW-DF2": -0.97, "HSE06": -1.09}, "methods_on_its_sign": "they agree", "mean_from_1_to_2_in_the_cell": {"r²SCAN+rVV10": -1.06, "RPBE": -0.9, "rev-vdW-DF2": -0.96, "HSE06": -1.07}}, {"reaction": "OH(surface) + 1/2 Cl₂(g) → Cl(surface) + 1/2 O₂(g) + 1/2 H₂(g)", "mean_from_the_starting_surface": {"r²SCAN+rVV10": 0.44, "RPBE": 0.54, "rev-vdW-DF2": 0.59, "HSE06": 0.55}, "methods_on_its_sign": "they agree"}], "the_modified_layer": {"about": "All in r²SCAN+rVV10, as means over each group. For the surface's own atoms, two numbers are the values before and after the modification. Bonds are judged by distance. A back bond joins two of the starting surface's atoms, other than H and terminal groups, and counts as broken once it's 25% longer or another atom has gone into it. ICOHP (more negative for a stronger covalent bond, and not a bond energy) and the bond order ICOBI come from our DFT code's own, still provisional projection, and compare only between bonds of the same elements. Bader's charges are left out where their basins are in doubt. Löwdin's depend on the projection, and show only trends. An H on an anion can lie near enough to Y to count as bonded to it, here and in the removals, which is only a contact.", "added_atoms": [{"atoms": "2 Cl, bonded to 3 Y", "height_over_those_Å": 1.87, "Bader_charge_e": -0.82, "Löwdin_charge_e": -0.44, "Cl–Y": {"length_Å": 2.939, "range_Å": [2.82, 3.06], "ICOHP_eV": -1.97, "ICOBI": 0.29}}], "lowest_and_highest_added_atom_over_the_starting_top_Å": [-0.42, -0.41], "mean_distance_to_the_nearest_like_added_atom_Å": {"Cl": 6.59}, "the_surface's_atoms": [{"atoms": "6 Y, bonded to 1 Cl of the added atoms", "rise_Å": -0.02, "Bader_charge_e": [2.23, 2.21], "change_of_Löwdin_charge_e": -0.05, "back_bonds_an_atom": {"before": 6.0, "kept": 5.0, "lost_in_the_exchange": 1.0}, "kept_back_bonds": {"to": "O", "length_Å": [2.276, 2.266], "ICOHP_eV": [-3.66, -3.72], "ICOBI": [0.492, 0.501]}}], "broken_back_bonds_in_the_cell": 0}, "levels_eV": {"about": "The edges are the highest filled and lowest empty levels on the mesh, from the vacuum over the top face. The whole slab's are often states of its untreated back, so the upper half's take only levels with a third or more of their weight above about the starting slab's middle, and can jump by 1 eV or more as a level crosses that share. They are a thin slab's, which may be surface states, and aren't the bulk's ionisation energy or electron affinity.", "edges": {"r²SCAN+rVV10": {"before": {"whole_slab": [-5.11, -1.26], "upper_half": [-5.11, -1.26]}, "after": {"whole_slab": [-5.79, -1.87], "upper_half": [-5.79, -1.51]}}, "HSE06": {"before": {"whole_slab": [-5.78, -1.14], "upper_half": [-5.78, -1.14]}, "after": {"whole_slab": [-6.48, -1.77], "upper_half": [-6.48, -1.39]}}}, "rise_of_the_vacuum_level_over_the_held_atoms'_potential": {"r²SCAN+rVV10": 0.68, "RPBE": 0.67, "rev-vdW-DF2": 0.66, "HSE06": 0.7}}, "other_structures": {"others_that_r²SCAN+rVV10_relaxed_to_within_0.01_to_0.2_eV_a_cell": 4, "some_with_other_sites_or_bonds (which needn't be the next lowest)": [{"r²SCAN+rVV10_energy_above_this_one_eV_a_cell": 0.43, "added_atoms": "2 Cl bonded to 3 Y. Broken bonds of the surface's own: 2. New ones: 2."}]}, "structure": {"about": "Relaxed in r²SCAN+rVV10, in Cartesian Å, and without its 89 deepest atoms.", "cell": [[14.966, 0.0, 0.0], [-7.483, 12.961, 0.0], [0.0, 0.0, 30.0]], "added": ["Cl -3.80 8.80 12.24", "Cl 2.05 11.85 12.23"], "others": ["H 1.78 5.35 12.63", "H -0.27 2.05 12.49", "H -5.56 12.08 12.49", "H 5.77 11.72 12.48", "O 1.86 5.22 11.68", "O -0.05 2.04 11.55", "O -5.72 11.99 11.54", "O 5.76 11.91 11.54", "O 3.80 1.97 11.08", "O 7.26 8.67 11.05", "O 11.37 2.33 11.05", "O 5.71 5.50 10.92", "O 9.39 5.24 10.90", "O 7.33 2.20 10.90", "O -2.05 5.18 10.86", "O 4.02 8.56 10.84", "O -1.97 12.17 10.83", "Y 1.95 3.09 10.57", "Y 7.64 6.57 10.56", "Y 9.35 3.04 10.55", "Y 9.12 9.76 10.54", "Y 5.44 3.34 10.54", "Y 11.38 0.18 10.54", "Y 3.66 6.42 10.42", "Y -3.73 6.50 10.41", "Y 0.02 12.95 10.40", "Y 0.01 0.01 10.30", "Y -3.89 12.90 10.21", "Y 5.60 9.86 10.21", "Y -1.74 3.16 10.20", "Y -0.20 6.24 10.15", "Y -1.94 10.03 10.15", "Y 2.17 9.62 10.14", "O -1.86 7.81 9.86", "O 0.22 10.68 9.86", "O 1.64 7.46 9.84", "O 9.51 7.84 9.63", "O 9.53 0.80 9.62", "O 3.43 4.29 9.58", "O -4.05 10.64 9.54", "O 3.75 11.14 9.54", "O 0.28 4.13 9.52", "O 1.64 1.11 9.34", "O 7.62 10.99 9.33", "O 13.20 0.87 9.33"]}, "beyond_DFT": {"method": "The RPA is exact exchange and the random-phase approximation's correlation on PBEsol's orbitals, in our DFT code, as single points without spin on the r²SCAN+rVV10 structures, and rSE adds renormalised single excitations. The slabs have one shifted k-point, or 2×2 where that needed a large correction, and 10 Å or more of vacuum, and the response a cutoff of 200 eV, with our DFT code's own corrections for the mesh and that cutoff. A 2×2 mesh moved three such energies by at most 2%, and six with large corrections by 1 to 22% (about 0.02 eV at most). 400 eV moved three on Si(100) by about 1%. These values haven't been checked against measurements.", "k_mesh": "1×1", "reaction": "OH(surface) + HCl(g) → Cl(surface) + H₂O(g)", "mean_from_the_starting_surface_eV": {"RPA": -1.04, "RPA+rSE": -0.95}, "doubts": ["rSE may overbind on a metal with an empty d shell: against 13 measured adsorptions on TiO₂ it did so by a mean 29% (0.23 eV), where the plain RPA erred by 8%."]}, "second_code": {"method": "r²SCAN+rVV10 single points on the same structures, in our DFT code and in VASP (600 eV), in eV. Both use one k-point, so they compare the codes and aren't converged values.", "OH(surface) + HCl(g) → Cl(surface) + H₂O(g)": {"our DFT code": -1.08, "VASP": -1.07}}, "run_times": ["r²SCAN+rVV10 relaxation of the starting surface in our DFT code, with other functionals' single points (138 atoms): 993 s on 16 vCPUs (AMD EPYC).", "r²SCAN+rVV10 relaxations of a gas in our DFT code, with other functionals' single points, 5 runs (2 to 3 atoms): 29 to 800 s each on 8 vCPUs (AMD EPYC).", "relaxations with the treatment undone, on the learned potential PET-MAD-S (1.6): 118 s on 16 vCPUs (Intel Xeon).", "HSE06 single points in our DFT code, from r²SCAN+rVV10's states, 2 runs (136 to 138 atoms): 4,689 to 5,564 s each on 32 vCPUs (AMD EPYC 9755, Intel Xeon).", "basin hopping on the learned potentials PET-MAD-XS and PET-MAD-S (1.6), 2 runs (136 atoms): 1,676 to 2,111 s each on 16 vCPUs (AMD EPYC).", "r²SCAN+rVV10 relaxations of a coverage's candidates in our DFT code, with other functionals' single points (136 atoms): 4,965 s on 16 vCPUs (Intel Xeon).", "relaxations with a learned potential, and not DFT (136 atoms): 2 s on one shared H100.", "a look for atoms to remove, on the learned potential PET-MAD-S (1.6): 1 s on 16 vCPUs (AMD EPYC 9755).", "single point with r²SCAN+rVV10 in our DFT code, 2 runs (136 to 138 atoms): 197 to 334 s each on 16 vCPUs (Intel Xeon).", "the RPA on PBEsol's orbitals, in our DFT code, 4 runs (2 to 138 atoms): 12 to 130 s each on one H100."]}